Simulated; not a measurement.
{"formula": "WRu2Ir", "space_group": "Ama2", "property": "Bader charges", "method": {"name": "r²SCAN, with Bader's analysis of the density", "program": "our DFT code", "known_error": "In our tests on over 100 crystals, our DFT code's and VASP's mean charges of an element differed by 0.01 e in the median, and by about 0.3 e at most, in perchlorates, where our DFT code's match a calculation with all the electrons."}, "notes": ["Sites are numbered by element in the order of the structure's list, and are given only where an element's atoms differ by 0.05 e or more.", "A Bader charge is not an oxidation state: in a salt it's usually smaller, and in an alloy it also counts how the atoms share the space.", "Our own script averages the atoms' charges, and gives any maximum of the density on a bond between two like atoms of a non-metal or metalloid to those atoms.", "Electrons between the atoms, as in an electride, count as an atom's unless the density has a maximum there.", "The values leave out spin–orbit coupling."], "values": {"mean_charges_e": {"W": 1.07, "Ru": -0.19, "Ir": -0.68}, "charges_of_unlike_sites_e": {"Ru1": -0.15, "Ru2": -0.23}, "mean_basin_volumes_Å3": {"W": 12.7, "Ru": 14.0, "Ir": 16.0}}, "structure": {"cell": {"a": 4.354, "b": 9.502, "c": 5.473}, "sites": [["W", "4b", 0.25, 0.1675, 0], ["Ru", "4b", 0.25, 0.1666, 0.4978], ["Ru", "4b", 0.25, 0.4159, 0.7488], ["Ir", "4b", 0.25, 0.4165, 0.2465]], "relaxed_in": "r²SCAN", "starting_structure": "a calculated one from the Open Quantum Materials Database"}, "ground_state": {"method": "r²SCAN", "program": "our DFT code", "energy_above_hull_meV_per_atom": 13, "magnetic_order": "none"}, "notes_on_the_results": {"notes": ["The remaining notes are on the crystal's structure and ground state.", "The crystal lies 13 meV per atom above another structure of this formula, one built by analogy with a form of WOs₂Ir, in space group Cmcm."]}, "run_times": {"this_property": ["Our DFT code, r²SCAN single point with Bader charges (8 atoms, 864 k-points): 35 s on 4 vCPUs (AMD EPYC)."]}}